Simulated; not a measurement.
{"formula": "La3GeS6", "space_group": "Cmc2_1", "property": "lattice thermal conductivity", "of": {"temperature_K": 300}, "method": {"name": "harmonic phonons by finite displacements in r²SCAN+rVV10", "program": "Our DFT code for the forces and phonopy 4.13 for the interpolation, with our own scripts for the force constants and sums", "known_error": "In our tests of r²SCAN, 11 of 136 crystals with a measured structure had an imaginary mode, and in 7 crystals whose lowest mode was at 20i to 73i cm⁻¹, VASP's lay within 9 cm⁻¹ of it."}, "notes": ["Wavevectors q are in the reciprocal axes of the conventional cell.", "The remaining notes are on the crystal's structure and ground state.", "r²SCAN+rVV10 can choose the wrong magnetic order, or give one to a crystal that really has none."], "caution": "Some of these results are doubtful; see the notes after them.", "structure": {"cell": {"a": 11.094, "b": 13.845, "c": 6.865}, "sites": [["La", "4a", 0, 0.1036, 0], ["La", "8b", 0.1861, 0.3989, 0.0681], ["Ge", "4a", 0, 0.3072, 0.6152], ["S", "4a", 0, 0.2814, 0.2546], ["S", "4a", 0, 0.4636, 0.7649], ["S", "8b", 0.1608, 0.0218, 0.2846], ["S", "8b", 0.1613, 0.2394, 0.7775]], "relaxed_in": "r²SCAN+rVV10", "starting_structure": "a calculated one from the Alexandria database"}, "values": {"conductivity_W_per_m_K": null}, "ground_state": {"method": "r²SCAN+rVV10", "program": "our DFT code", "energy_above_hull_meV_per_atom": 98, "magnetic_order": "antiferromagnetic"}, "notes_on_the_results": {"notes": ["No conductivity was calculated, since the Boltzmann equation needs every phonon to be real.", "With so small a gap the electrons are smeared by 0.15 eV, as a metal's are, which can put some of them across it.", "There are imaginary modes at 6 of the 6 wavevectors that were calculated. The lowest calculated mode is 81i cm⁻¹ at q = (0, 0, 1/2). It has 92% of its kinetic energy on S, and moves the atoms mostly along c. S moves furthest. So the crystal would distort at 0 K, unless zero-point motion prevents it. Heat can make such a structure stable, which harmonic phonons can't show.", "The remaining notes are on the crystal's structure and ground state.", "In r²SCAN+rVV10, a gap as narrow as this crystal's is often half the real one, or less."]}, "run_times": {"this_property": ["Our DFT code, r²SCAN+rVV10 single point, 146 runs (spin-polarised): from 53 s (20 atoms, 128 k-points) to 10 min (40 atoms, 64 k-points) on 16 vCPUs, summing to 8.0 h.", "phonopy, phonon spectrum and thermal properties from given force constants (20 atoms): 2 s on 4 vCPUs (Intel Xeon).", "phonopy, phonon density of states from given force constants (20 atoms): 2 s on 4 vCPUs (Intel Xeon).", "Together these used 128 vCPU-hours."]}}